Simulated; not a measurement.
{"material": "amorphous SiO₂/largely crystalline HfO₂ with an oxide layer of 75% Ti and 25% Be", "family": "dipole layers between amorphous silica and largely crystalline hafnia", "design": {"dopant": "Ti", "codopant": "Be", "share": 25}, "added_cations_1e14_per_cm2": {"Be": 1.81, "Ti": 5.44}, "method": "Learned potentials made this structure. NEP89 quenched the two films, and PET-MAD relaxed them, and then, with every mass set to 25 u, melted the middle of the stack at 5000 K, held it at 3200 K for 4.5 ps, cooled it to 1400 K in 9 ps and then to 100 K, and relaxed it. r²SCAN at 500 eV (PAW, Γ point, dipole correction) then relaxed it for up to 12 steps, towards 0.12 eV/Å. Atoms tagged 0 stayed where the potentials put them, and those tagged 2 moved as one body. The undoped stacks' and crystalline oxides' values were calculated beforehand in the DFT code, with the same PAW files. A threshold shift is the vacuum step of a blank, which is the same stack with a layer of HfO₂, less this stack's.", "check_against_measurements": "This method missed its check: for six elements, differences between mean shifts were 0.32 V off, where 0.25 was allowed and predicting no change gives 0.44. That supports a large change's direction, and not its size. The other quantities are unchecked. No measured shift was compared for Be. Measured with Ti alone, in other stacks: about +0.25 V for 1 nm of its oxide (Maeng et al., Applied Physics Letters 96, 082905, 2010).", "limits": "There is no silicon channel, gate metal or fixed charge, and the layer was put at the interface by hand. The potentials have no explicit long-range electrostatics. PET-MAD's energies favour large dipoles more than r²SCAN's do, so it probably exaggerates differences between layers. The slab's free faces can set its gap. The melt's height is fixed by an assumed volume for each oxide, which the added thickness mostly repeats.", "note": "This is one small glass. Its step scatters from glass to glass by 0.6 to 1.2 V, depending on the layer, so only the mean of many is a prediction. A state's shares are as the DFT code divides it among the atoms, and another division would give other shares.", "zero_of_the_shifts": "The blank only adds HfO₂ to HfO₂, which should shift nothing, yet its vacuum step lies 0.26 ± 0.05 V from that of the stack with no layer, for an unknown cause. So the zero of these shifts is unsure by about that much, and those from the blank were mostly more negative than the measured ones. This layer's mean shift is negative from the blank and positive from the stack with no layer, so the calculation doesn't show which way it moves a threshold.", "threshold_shift_of_all_cells_V": {"mean": -0.066, "standard_error": 0.066, "cells": 126, "mean_from_the_stack_with_no_layer": 0.199}, "r2SCAN": {"vacuum_step_hafnia_less_silica_eV": -1.656, "slab_gap_eV": 3.365, "highest_filled_state_shares": {"Si": 0.02, "O": 0.94, "Hf": 0.0, "Ti": 0.01, "Be": 0.03}, "lowest_empty_state_shares": {"Si": 0.01, "O": 0.22, "Hf": 0.02, "Ti": 0.75, "Be": 0.0}, "threshold_shift_V": -0.257, "largest_force_left_eV_per_angstrom": 0.103, "dopants": {"Be": {"effective_coordination_number": 3.15, "oxygen_bond_angstrom": 1.559, "share_of_its_oxygens_on_Si": 0.71, "share_of_its_oxygens_on_Hf": 0.29}, "Ti": {"effective_coordination_number": 3.98, "oxygen_bond_angstrom": 1.847, "share_of_its_oxygens_on_Si": 0.54, "share_of_its_oxygens_on_Hf": 0.46}}, "Si_O_Si_bridges": 39, "oxygens_on_one_Si": 18, "O_O_bonds": 0}, "structure_from_the_learned_potentials": {"cell_angstrom": [10.5, 10.5, 29.0], "elements": "Si Si O O O O Si Si O Si Si Si O O Si O O O O O Si Si Si O Si Si O O Si Si O Si O O O O O Si Si O O O O O O O O O O O Si O Si O O O Si O O O Si O O O O O O O O Si Si O O O O O O O O Hf Hf O Hf Hf O O Hf O O Hf Hf O O O Hf O O O O O O O Hf O O Hf Hf Hf Hf O O Hf Hf O O O Hf Hf O O O O O O Hf O O Hf Hf O O O O Hf O O Hf O O O Hf O Hf O O O O O Ti Ti Ti O Ti O Be O O Ti O Be O O Ti O O O", "tags": "0101000101110111110101010110000011101111000110111011010110100001100110101222221122222221122112121212111111122221122122211121221212122111112211111111111111111111111111", "positions_angstrom": [[0.085, 1.847, 6.492], [1.446, 8.584, 9.599], [5.733, 1.923, 9.155], [2.074, 1.0, 12.081], [9.48, 2.924, 5.861], [9.494, 8.159, 6.432], [8.336, 3.964, 6.488], [5.41, 7.147, 11.08], [6.788, 7.422, 6.202], [1.227, 1.575, 13.286], [5.745, 1.258, 10.687], [3.024, 10.317, 11.53], [6.843, 3.628, 5.913], [1.591, 5.377, 11.153], [9.535, 7.224, 13.98], [0.846, 7.949, 10.949], [7.991, 7.133, 13.585], [5.358, 7.749, 12.584], [8.656, 5.58, 6.383], [10.461, 6.344, 12.931], [0.212, 9.227, 6.783], [9.544, 2.514, 11.834], [4.4, 2.756, 8.76], [8.305, 3.036, 12.694], [8.275, 7.118, 6.864], [8.362, 7.481, 10.054], [8.778, 9.069, 10.282], [4.267, 8.167, 5.421], [3.259, 9.254, 6.171], [3.869, 7.798, 8.539], [1.657, 8.867, 6.06], [5.261, 3.991, 6.174], [7.188, 2.775, 16.307], [5.86, 0.272, 16.777], [4.673, 5.898, 16.104], [4.216, 2.88, 5.549], [6.989, 7.023, 10.771], [3.112, 3.478, 14.648], [5.991, 6.872, 16.062], [3.594, 3.342, 10.049], [1.594, 2.156, 5.943], [10.28, 0.24, 6.296], [2.362, 7.375, 8.967], [4.758, 8.028, 9.878], [2.503, 7.216, 14.786], [8.092, 7.309, 8.484], [8.541, 1.262, 9.236], [2.338, 9.792, 10.17], [5.949, 2.416, 11.807], [3.715, 9.208, 7.741], [6.809, 2.626, 13.174], [6.901, 0.154, 10.865], [5.203, 6.975, 6.1], [6.232, 3.889, 14.008], [8.313, 3.641, 8.068], [9.409, 0.892, 11.573], [8.463, 0.168, 10.438], [0.012, 2.103, 8.094], [9.497, 6.391, 10.477], [4.516, 6.73, 7.54], [3.172, 1.799, 6.22], [5.078, 5.465, 5.474], [3.427, 1.845, 7.831], [0.401, 2.813, 12.662], [9.672, 3.324, 10.414], [3.462, 0.288, 5.664], [4.916, 3.97, 7.786], [4.385, 0.49, 11.023], [7.165, 5.774, 16.005], [9.313, 2.744, 8.962], [0.367, 6.456, 11.382], [0.502, 9.185, 8.402], [3.759, 0.618, 18.389], [4.346, 4.338, 21.766], [1.869, 2.582, 23.524], [4.678, 6.087, 23.578], [9.928, 2.58, 23.579], [1.869, 6.085, 23.525], [8.236, 9.544, 19.886], [9.643, 6.289, 18.25], [3.235, 9.584, 22.051], [7.118, 9.586, 23.523], [5.823, 7.833, 23.153], [0.572, 4.33, 23.154], [4.346, 0.835, 21.767], [1.818, 7.835, 21.566], [0.571, 7.831, 23.153], [0.422, 6.037, 19.829], [3.252, 7.81, 18.016], [0.574, 0.83, 23.154], [8.486, 9.583, 22.051], [3.738, 9.449, 15.617], [8.26, 6.149, 19.886], [9.598, 0.832, 21.766], [4.153, 2.643, 17.941], [7.068, 7.831, 21.566], [0.494, 2.907, 19.447], [1.869, 9.583, 23.524], [0.493, 10.047, 16.39], [7.12, 6.086, 23.526], [1.96, 4.481, 15.169], [0.016, 0.547, 18.776], [7.008, 4.312, 19.402], [8.708, 4.38, 18.165], [6.841, 1.289, 14.112], [1.795, 7.756, 19.463], [1.691, 4.475, 19.45], [3.235, 6.087, 22.052], [5.821, 0.833, 23.154], [4.677, 9.584, 23.578], [7.116, 2.583, 23.523], [4.453, 9.492, 17.514], [9.431, 9.661, 17.711], [9.929, 6.081, 23.576], [1.818, 4.334, 21.568], [3.447, 3.87, 13.103], [8.485, 2.581, 22.052], [8.486, 6.082, 22.051], [4.675, 2.587, 23.579], [5.7, 9.489, 19.308], [8.1, 0.851, 17.946], [5.81, 7.945, 14.883], [9.596, 4.329, 21.767], [8.153, 2.547, 19.95], [3.235, 2.586, 22.051], [7.068, 0.833, 21.567], [3.028, 2.666, 19.887], [5.82, 4.335, 23.155], [9.453, 2.436, 18.311], [7.066, 4.335, 21.568], [0.207, 8.182, 18.388], [1.818, 0.836, 21.566], [9.596, 7.832, 21.764], [6.986, 7.85, 19.4], [8.327, 7.839, 17.851], [3.044, 6.091, 19.927], [6.798, 0.701, 19.503], [5.79, 6.096, 19.598], [4.347, 7.836, 21.765], [9.928, 9.581, 23.578], [1.89, 0.984, 19.37], [3.144, 4.39, 18.033], [4.34, 6.021, 18.206], [2.473, 9.59, 19.944], [5.658, 4.292, 17.834], [10.075, 2.263, 16.416], [10.08, 8.7, 14.033], [1.026, 5.719, 17.462], [3.23, 4.556, 11.38], [7.27, 0.92, 15.882], [6.159, 4.161, 15.817], [2.245, 2.043, 14.535], [1.318, 6.078, 15.653], [5.714, 2.373, 19.297], [6.594, 7.616, 13.546], [2.114, 1.932, 17.373], [4.542, 5.755, 11.125], [0.999, 1.281, 16.063], [10.034, 6.477, 15.422], [10.031, 9.914, 14.892], [4.282, 3.161, 15.768], [3.194, 9.288, 12.769], [3.815, 8.357, 14.222], [8.599, 10.112, 15.792], [5.787, 7.671, 17.499], [0.284, 0.696, 14.226]]}, "structure_after_r2SCAN": {"cell_angstrom": [10.5, 10.5, 29.0], "elements": "Si Si O O O O Si Si O Si Si Si O O Si O O O O O Si Si Si O Si Si O O Si Si O Si O O O O O Si Si O O O O O O O O O O O Si O Si O O O Si O O O Si O O O O O O O O Si Si O O O O O O O O Hf Hf O Hf Hf O O Hf O O Hf Hf O O O Hf O O O O O O O Hf O O Hf Hf Hf Hf O O Hf Hf O O O Hf Hf O O O O O O Hf O O Hf Hf O O O O Hf O O Hf O O O Hf O Hf O O O O O Ti Ti Ti O Ti O Be O O Ti O Be O O Ti O O O", "tags": "0101000101110111110101010110000011101111000110111011010110100001100110101222221122222221122112121212111111122221122122211121221212122111112211111111111111111111111111", "positions_angstrom": [[0.085, 1.847, 6.492], [1.491, 8.639, 9.578], [5.733, 1.923, 9.155], [1.994, 1.01, 12.002], [9.48, 2.924, 5.861], [9.494, 8.159, 6.432], [8.336, 3.964, 6.488], [5.39, 7.178, 11.036], [6.788, 7.422, 6.202], [1.247, 1.775, 13.152], [5.766, 1.389, 10.72], [3.037, 10.403, 11.469], [6.843, 3.628, 5.913], [1.541, 5.543, 11.211], [9.462, 7.624, 13.961], [0.874, 8.107, 10.969], [8.008, 7.511, 13.342], [5.29, 7.718, 12.556], [8.656, 5.58, 6.383], [10.531, 6.648, 13.084], [0.212, 9.227, 6.783], [9.573, 2.706, 11.785], [4.4, 2.756, 8.76], [8.384, 3.37, 12.622], [8.275, 7.118, 6.864], [8.342, 7.566, 10.06], [8.729, 9.161, 10.305], [4.267, 8.167, 5.421], [3.259, 9.254, 6.171], [3.869, 7.798, 8.539], [1.657, 8.867, 6.06], [5.261, 3.991, 6.174], [7.1, 3.285, 16.122], [5.79, 0.72, 16.538], [4.614, 6.571, 15.765], [4.216, 2.88, 5.549], [6.964, 7.081, 10.742], [3.051, 3.76, 14.456], [6.006, 7.44, 15.862], [3.535, 3.366, 10.0], [1.594, 2.156, 5.943], [10.28, 0.24, 6.296], [2.362, 7.375, 8.967], [4.751, 8.102, 9.864], [2.328, 7.482, 14.709], [8.092, 7.309, 8.484], [8.523, 1.301, 9.271], [2.433, 9.85, 10.081], [6.03, 2.693, 11.656], [3.715, 9.208, 7.741], [6.844, 3.034, 13.02], [6.894, 0.272, 10.985], [5.203, 6.975, 6.1], [6.246, 4.339, 13.776], [8.313, 3.641, 8.068], [9.368, 1.075, 11.616], [8.442, 0.261, 10.513], [0.012, 2.103, 8.094], [9.484, 6.541, 10.616], [4.516, 6.73, 7.54], [3.172, 1.799, 6.22], [5.078, 5.465, 5.474], [3.427, 1.845, 7.831], [0.498, 3.035, 12.487], [9.708, 3.435, 10.338], [3.462, 0.288, 5.664], [4.916, 3.97, 7.786], [4.391, 0.684, 11.132], [7.116, 6.275, 15.838], [9.313, 2.744, 8.962], [0.369, 6.65, 11.476], [0.502, 9.185, 8.402], [3.624, 1.182, 18.059], [4.218, 4.922, 21.503], [1.741, 3.167, 23.26], [4.55, 6.672, 23.314], [9.8, 3.165, 23.315], [1.741, 6.669, 23.261], [8.138, 10.107, 19.621], [9.542, 6.823, 17.837], [3.107, 10.169, 21.787], [6.99, 10.17, 23.259], [5.695, 8.418, 22.889], [0.443, 4.914, 22.89], [4.217, 1.42, 21.504], [1.69, 8.42, 21.302], [0.442, 8.415, 22.889], [0.312, 6.604, 19.477], [3.152, 8.36, 17.795], [0.446, 1.415, 22.89], [8.358, 10.168, 21.787], [3.702, 9.721, 15.397], [8.141, 6.712, 19.597], [9.47, 1.416, 21.502], [4.039, 3.213, 17.707], [6.94, 8.415, 21.302], [0.378, 3.471, 19.208], [1.741, 10.167, 23.26], [0.46, 10.58, 16.29], [6.992, 6.67, 23.262], [1.839, 4.719, 14.898], [-0.112, 1.117, 18.61], [6.909, 4.912, 19.14], [8.59, 4.928, 17.909], [6.827, 1.724, 13.979], [1.68, 8.32, 19.207], [1.561, 5.043, 19.15], [3.106, 6.671, 21.788], [5.692, 1.418, 22.89], [4.549, 10.168, 23.314], [6.988, 3.167, 23.259], [4.351, 10.018, 17.306], [9.331, 10.192, 17.566], [9.8, 6.666, 23.312], [1.69, 4.918, 21.304], [3.472, 4.064, 12.931], [8.357, 3.165, 21.788], [8.357, 6.666, 21.787], [4.547, 3.172, 23.316], [5.582, 10.052, 19.084], [7.986, 1.404, 17.724], [5.967, 8.529, 14.692], [9.468, 4.914, 21.504], [8.02, 3.125, 19.697], [3.107, 3.17, 21.787], [6.94, 1.417, 21.303], [2.924, 3.234, 19.629], [5.692, 4.919, 22.891], [9.331, 3.0, 18.083], [6.937, 4.92, 21.304], [0.124, 8.688, 18.072], [1.69, 1.42, 21.302], [9.468, 8.417, 21.5], [6.888, 8.392, 19.152], [8.21, 8.4, 17.591], [2.922, 6.657, 19.662], [6.668, 1.266, 19.256], [5.656, 6.658, 19.364], [4.218, 8.42, 21.501], [9.8, 10.166, 23.314], [1.776, 1.56, 19.12], [3.066, 4.966, 17.771], [4.233, 6.589, 17.941], [2.375, 10.166, 19.678], [5.559, 4.885, 17.56], [9.908, 2.762, 16.181], [10.067, 9.074, 13.998], [0.895, 6.04, 17.153], [3.176, 4.672, 11.233], [7.232, 1.387, 15.732], [6.129, 4.657, 15.583], [2.279, 2.274, 14.372], [1.116, 6.323, 15.327], [5.6, 2.927, 19.021], [6.594, 7.955, 13.377], [1.966, 2.555, 17.158], [4.533, 5.794, 10.952], [0.868, 1.8, 15.896], [9.781, 6.917, 15.461], [9.981, 10.333, 14.794], [4.242, 3.63, 15.572], [3.207, 9.322, 12.657], [3.802, 8.485, 14.156], [8.565, 10.579, 15.645], [5.71, 8.206, 17.296], [0.175, 1.089, 14.104]]}, "run_times": ["melt and quench of 2 cells with the learned potential PET-MAD, 64 runs (166 atoms): 2,324 to 5,666 s each on 4 vCPUs (AMD EPYC, Intel Xeon).", "r²SCAN relaxation, 128 runs (166 atoms): 115 to 806 s each on 16 vCPUs (AMD EPYC, Intel Xeon).", "HSE06 single point, 4 runs (166 atoms): 637 to 804 s each on 16 vCPUs (AMD EPYC, Intel Xeon)."]}